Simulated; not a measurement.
{"title": "Cl* + H* → HCl(g), with both atoms from the first of two neighbouring top atoms that aren't dimerised (SiH–Cl and SiH–H) on otherwise H-covered Si(001)-2×1, strained by −3.0% in its plane", "sort": "recombinative desorption", "process": "epitaxy on Si from the vapour, or its doping, pretreatment or contamination", "equation": "Cl* + H* → HCl(g)", "surface": "H-covered Si(001)-2×1, strained by −3.0% in its plane: rows of dimers, of which one in eight is opened into two units like those of the dihydride. Each dangling bond bears H, except at the reacting site. The site is two neighbouring top atoms that aren't dimerised (Si and Si), of which the first bears Cl and the second H. Each also has an outer H. In this step both atoms leave the first. A later move of H from the second, which would give a monohydride dimer, wasn't sought. In the equation, * marks a group on the surface.", "series": [{"series": "recombinative desorption, as the site changes (reaction: Cl* + H* → HCl(g); crystal: Si; face: (001)-2×1; cover of the other sites: H; strain: strained by −3.0% in its plane)", "what_changes": "the site", "here": "with both atoms from the first of two neighbouring top atoms that aren't dimerised (SiH–Cl and SiH–H)"}, {"series": "recombinative desorption, as the strain changes (reaction: Cl* + H* → HCl(g); crystal: Si; face: (001)-2×1; cover of the other sites: H; with both atoms from the first of two neighbouring top atoms that aren't dimerised (SiH–Cl and SiH–H))", "what_changes": "the strain", "here": "strained by −3.0% in its plane"}, {"series": "recombinative desorption, as the reaction changes (crystal: Si; face: (001)-2×1; cover of the other sites: H; site: two neighbouring top atoms that aren't dimerised, of which only the first reacts; strain: strained by −3.0% in its plane)", "what_changes": "the reaction", "here": "Cl* + H* → HCl(g), with both atoms from the first of two neighbouring top atoms that aren't dimerised (SiH–Cl and SiH–H)"}, {"series": "recombinative desorption, as the crystal changes (reaction: Cl* + H* → HCl(g); face: (001)-2×1; cover of the other sites: H; site: two neighbouring top atoms that aren't dimerised, of which only the first reacts; strain: strained by −3.0% in its plane)", "what_changes": "the crystal", "here": "Si, with both atoms from the first of two neighbouring top atoms that aren't dimerised (SiH–Cl and SiH–H)"}], "method": {"slab": "The slab has 7 atomic layers, and was built, before its strain, at the bulk's r²SCAN+rVV10 lattice constants. Its lowest two layers are held, as is the underside's ending of H. The top's reconstruction and cover were chosen, and weren't tested against others. For this record DFT relaxed all but the 64 held atoms of the slab's 162 (Si₁₁₂H₄₉Cl), in a periodic cell of 14.91 by 14.91 Å at 90° (2.22 nm²) that is 25 Å high.", "dft": "Plane-wave PAW DFT in our DFT code, with a cutoff of 510 eV (around which the plane waves fade out), the single k-point (0.25, 0.25), Gaussian smearing of 0.02 eV and a dipole correction. Each gas is one molecule in a box, at the same cutoff. Structures were converged on r²SCAN+rVV10's own forces, to 0.03 eV/Å unless a doubt says otherwise, by our optimiser, in which a learned potential only chooses the next point. Each energy is then a single point with a search for lower electronic states, magnetic ones included. The values in HSE06-D3(BJ), rev-vdW-DF2, RPBE and ωB97M-V are such single points on r²SCAN+rVV10's structures, and not those methods' own minima or saddles. RPBE has no dispersion term, so can put a state that dispersion binds, as it does a large adsorbed molecule, far too high.", "search": "Paths were searched with the potential PET-MAD (PET-MAD-S 1.6, learned from r²SCAN without spin), with D3(BJ) added. From 1 choice of reacting atoms it relaxed 95 poses with the bonds half made, tried to climb from 1 of them to saddles, and drove the bonds from 10 other starts, and found 9 paths, repeats included. One of the lowest paths was then tried in DFT. Each saddle has a negative curvature in DFT, and was followed down on both sides. A lower path, or another reaction altogether, may exist.", "clusters": "A value “on a cluster” is the slab's in ωB97M-V, plus the named method's less ωB97M-V's on H11ClSi4, which is cut from each structure around the reacting atoms, with H on its 8 cut bonds. A gas is its own cluster. Those runs are our DFT code's, all-electron and scalar-relativistic, with the functionals in x2c-TZVPPall with added diffuse functions, and with no counterpoise correction. CCSD(T) is on restricted Hartree–Fock orbitals, with a frozen core and frozen natural orbitals, in x2c-TZVPPall, and MP2 adds the step to x2c-QZVPPall with diffuse functions, without extrapolating. Whatever the cluster leaves out, such as most of a molecule's binding by dispersion, stays the hybrid's. As a test of the cut, the change from r²SCAN+rVV10 to ωB97M-V in the barrier differs by 0.10 eV between cluster and slab, or 4% of that value.", "zero_point_terms": "They are harmonic, from the vibrations of 6 atoms at and around the reacting bonds, with all the others held. Each is for r²SCAN+rVV10's own states, and needn't suit a method whose value is between others.", "warnings": "The optimiser's points go through the program's interface for dynamics, which can warn of a trajectory's energy whenever the search jumps to an unrelated structure. A real change of electronic state at a given structure shows against its single point, and is then listed as a doubt."}, "known_errors": ["This sort of step missed our check against measurements. Against 6 measured barriers to the desorption of H₂ from Si, Ge and diamond, and of HCl and HBr from Ge, with zero-point terms added and the lowest of our mechanisms for each, r²SCAN+rVV10 was off by 0.33 eV on average (15% of their mean size), and too high in 4. On the same structures the error was 0.34 eV (15%) in HSE06-D3(BJ), 0.43 eV (19%) in rev-vdW-DF2, 0.49 eV (21%) in RPBE. Of 8 differences over 0.3 eV between those cases, r²SCAN+rVV10 had the right sign in 8, and was off by 0.63 eV (39%) on average. Most of the references rest on desorption peaks with an assumed prefactor, and are uncertain by about 15%. The largest misses, on diamond, are each for one mechanism. ", "In 94 random steps of this kind, a second search with two to four times the tries found a path more than 0.1 eV lower, or one with no barrier, in 6, where barriers averaged 1.0 eV. Six slower ones hadn't ended, and neither search can find a mechanism that wasn't among its routes.", "On our structures, mostly of non-metals, VASP's single points repeated 133 of r²SCAN+rVV10's barriers to 0.008 eV on average (1% of their mean size), and 159 reaction energies to 0.012 eV (1%). A finer k-mesh moved such values by under 0.01 eV on average (under 1%), and by 0.17 eV at most.", "Energies are electronic ones, extrapolated to no smearing, with no zero-point, thermal or entropy terms and no spin–orbit coupling. They hold for this slab and coverage, and the slab's size wasn't varied for this case."], "reacting_bonds": {"site_and_mechanism": "both atoms leave one Si atom", "bonds_to_form": ["H145–Cl162"], "bonds_to_break": ["Si11–H145"], "bonds_free_to_break_or_stay": ["Si11–Cl162"]}, "outcome": "One saddle was found on the path.", "values": [{"quantity": "barrier", "definition": "The energy of the saddle less that of the surface before the step.", "eV": {"r²SCAN+rVV10": 2.58, "CCSD(T) on a cluster": 2.89, "HSE06-D3(BJ)": 2.61, "rev-vdW-DF2": 2.33, "RPBE": 2.21, "ωB97M-V": 2.89}, "agreement": "The slab's 4 methods with dispersion span 0.56 eV, or 22% of r²SCAN+rVV10's value.", "zero_point_term_to_add_eV": {"r²SCAN+rVV10": -0.12}}, {"quantity": "reverse barrier", "definition": "The energy of the saddle less that of the path's end.", "eV": {"r²SCAN+rVV10": 0.52, "CCSD(T) on a cluster": 0.63, "HSE06-D3(BJ)": 0.58, "rev-vdW-DF2": 0.47, "RPBE": 0.55, "ωB97M-V": 0.65}, "agreement": "The slab's 4 methods with dispersion span 0.18 eV, or 35% of r²SCAN+rVV10's value.", "zero_point_term_to_add_eV": {"r²SCAN+rVV10": -0.04}}, {"quantity": "reaction energy", "definition": "The energy of the products apart less that of the surface before the step. It's negative where the step releases energy. The surface after was relaxed from this path's end, and may not be in its lowest form.", "eV": {"r²SCAN+rVV10": 2.35, "CCSD(T) on a cluster": 2.45, "HSE06-D3(BJ)": 2.34, "rev-vdW-DF2": 2.11, "RPBE": 1.69, "ωB97M-V": 2.45}, "agreement": "The slab's 4 methods with dispersion agree on the sign, and span 0.34 eV, or 14% of r²SCAN+rVV10's value. RPBE, without dispersion, has the same sign as r²SCAN+rVV10.", "zero_point_term_to_add_eV": {"r²SCAN+rVV10": -0.12}}, {"quantity": "reaction energy before anything leaves", "definition": "The energy of the path's end less that of the surface before the step.", "eV": {"r²SCAN+rVV10": 2.07, "CCSD(T) on a cluster": 2.26, "HSE06-D3(BJ)": 2.03, "rev-vdW-DF2": 1.85, "RPBE": 1.67, "ωB97M-V": 2.24}, "agreement": "The slab's 4 methods with dispersion agree on the sign, and span 0.39 eV, or 19% of r²SCAN+rVV10's value. RPBE, without dispersion, has the same sign as r²SCAN+rVV10.", "zero_point_term_to_add_eV": {"r²SCAN+rVV10": -0.09}}, {"quantity": "desorption energy of what leaves", "definition": "The energy of the products apart less that of the path's end. It includes the surface's relaxation afterwards, and no barrier to it was searched for.", "eV": {"r²SCAN+rVV10": 0.28, "CCSD(T) on a cluster": 0.19, "HSE06-D3(BJ)": 0.31, "rev-vdW-DF2": 0.26, "RPBE": 0.03, "ωB97M-V": 0.21}, "agreement": "The slab's 4 methods with dispersion agree on the sign, and span 0.10 eV, or 36% of r²SCAN+rVV10's value.", "zero_point_term_to_add_eV": {"r²SCAN+rVV10": -0.03}}], "rate_constants": {"about": "log₁₀ of rates in s⁻¹ over one saddle at one site, by harmonic transition-state theory. Each takes its method's energies, and r²SCAN+rVV10's quantum vibrations of the atoms that the zero-point terms cover, with those under 50 cm⁻¹ raised to that. The spread is that of the methods with dispersion. It isn't the whole error, since tunnelling, other paths, anharmonic motion and the other atoms' entropy are left out. None is given where a barrier is too low for the theory, or from a molecule that the method binds by under 3kT. They haven't been checked against measurements, and aren't rates of growth or etching.", "tables": [{"of": "From the surface before the step over the saddle.", "rates": [{"celsius": 400, "log10_per_second": {"r²SCAN+rVV10": -4.8, "CCSD(T) on a cluster": -7.1, "HSE06-D3(BJ)": -5.1, "rev-vdW-DF2": -2.9, "RPBE": -2.1, "ωB97M-V": -7.2}, "spread_in_decades": 4.3}, {"celsius": 600, "log10_per_second": {"r²SCAN+rVV10": -0.5, "CCSD(T) on a cluster": -2.3, "HSE06-D3(BJ)": -0.7, "rev-vdW-DF2": 1.0, "RPBE": 1.6, "ωB97M-V": -2.3}, "spread_in_decades": 3.3}, {"celsius": 800, "log10_per_second": {"r²SCAN+rVV10": 2.2, "CCSD(T) on a cluster": 0.8, "HSE06-D3(BJ)": 2.0, "rev-vdW-DF2": 3.4, "RPBE": 3.9, "ωB97M-V": 0.7}, "spread_in_decades": 2.7}, {"celsius": 1000, "log10_per_second": {"r²SCAN+rVV10": 4.1, "CCSD(T) on a cluster": 2.9, "HSE06-D3(BJ)": 3.9, "rev-vdW-DF2": 5.1, "RPBE": 5.5, "ωB97M-V": 2.8}, "spread_in_decades": 2.3}]}, {"of": "Backwards from the path's end over the saddle. The molecule can desorb instead, so this doesn't rank gases by how readily they react.", "rates": [{"celsius": 400, "log10_per_second": {"r²SCAN+rVV10": 9.0, "CCSD(T) on a cluster": null, "HSE06-D3(BJ)": 8.5, "rev-vdW-DF2": 9.3, "RPBE": null, "ωB97M-V": 8.0}}, {"celsius": 600, "log10_per_second": {"r²SCAN+rVV10": 9.8, "CCSD(T) on a cluster": null, "HSE06-D3(BJ)": 9.4, "rev-vdW-DF2": 10.1, "RPBE": null, "ωB97M-V": null}}, {"celsius": 800, "log10_per_second": {"r²SCAN+rVV10": null, "CCSD(T) on a cluster": null, "HSE06-D3(BJ)": 10.0, "rev-vdW-DF2": null, "RPBE": null, "ωB97M-V": null}}]}]}, "notes": ["HSE06-D3(BJ)'s values are less sure, since the program warned of the saddle (dispersion reference change)."], "states": {"about": "All of these are r²SCAN+rVV10's, unless a key names another method. An atom's number is its place in the cell, and a bonded neighbour is any atom within about 1.3 times the sum of the covalent radii, which at a saddle can be a mere contact. Energies count from the surface before the step, with any arriving gas far away. An imaginary wavenumber is from DFT's curvature along a direction that the optimiser's model gave, so its size is a lower limit. Stiff vibrations are the harmonic ones above 1300 cm⁻¹, of the atoms around the reacting bonds alone. Bader's charges are left out where their basins were doubtful, and on a slab with covalent bonds between like atoms, where their signs can mislead. Löwdin's are on another scale, and are too positive by the electrons that their orbitals miss, as their mean shows. A slab's gap and edges are those of the whole thin slab at its k-points, surface states and underside included, so they aren't the material's own. Those points omit Γ, so they can overstate even the slab's gap, and serve only to compare states. Where a molecule has no bound empty level, its LUMO is a state of its box. The dipole is the whole cell's, and is positive where its positive end is on top.", "in_order": [{"state": "the surface before the step", "is": "a minimum", "energy_eV": 0.0, "lengths_Å": {"H145–Cl162": 2.8, "Si11–H145": 1.49, "Si11–Cl162": 2.07}, "stiff_vibrations_per_cm": [2192, 2205], "bonded_neighbours_Å": {"Si11": "H145 1.49, Cl162 2.07, Si27 2.32, Si23 2.32", "H145": "Si11 1.49", "Cl162": "Si11 2.07"}, "loewdin_charges_e": {"Si11": 0.49, "H145": -0.09, "Cl162": -0.24, "mean of all atoms": 0.04}, "gap_eV": {"r²SCAN+rVV10": 1.73, "HSE06-D3(BJ)": 2.21}, "band_edges_from_the_vacuum_eV": {"r²SCAN+rVV10": {"highest_filled": -5.23, "lowest_empty": -3.5}, "HSE06-D3(BJ)": {"highest_filled": -5.5, "lowest_empty": -3.29}}, "dipole_e_Å": 0.14}, {"state": "the path's start", "is": "a minimum", "energy_eV": 0.0, "lengths_Å": {"H145–Cl162": 2.8, "Si11–H145": 1.49, "Si11–Cl162": 2.07}}, {"state": "the saddle", "is": "a saddle", "energy_eV": 2.58, "lengths_Å": {"H145–Cl162": 1.5, "Si11–H145": 1.73, "Si11–Cl162": 2.86}, "angles_deg": {"Si11–H145–Cl162": 125, "Si11–Cl162–H145": 30}, "imaginary_wavenumber_per_cm": 261, "stiff_vibrations_per_cm": [2177], "bonded_neighbours_Å": {"Si11": "H145 1.73, Si23 2.31, Si27 2.32", "H145": "Cl162 1.50, Si11 1.73", "Cl162": "H145 1.50"}, "loewdin_charges_e": {"Si11": 0.18, "H145": 0.15, "Cl162": -0.27, "mean of all atoms": 0.04}, "gap_eV": {"r²SCAN+rVV10": 1.21, "HSE06-D3(BJ)": 1.68}, "dipole_e_Å": -0.05}, {"state": "the path's end", "is": "a minimum", "energy_eV": 2.07, "lengths_Å": {"H145–Cl162": 1.33, "Si11–H145": 2.29, "Si11–Cl162": 3.54}, "stiff_vibrations_per_cm": [1637, 2267], "bonded_neighbours_Å": {"Si11": "H161 1.71, Si23 2.35, Si27 2.35", "H145": "Cl162 1.33", "Cl162": "H145 1.33"}, "loewdin_charges_e": {"Si11": 0.03, "H145": 0.21, "Cl162": -0.24, "mean of all atoms": 0.04}, "gap_eV": {"r²SCAN+rVV10": 1.57, "HSE06-D3(BJ)": 2.1}, "dipole_e_Å": -0.09, "other_bonds_since_the_reactants": "Si11–H161 formed"}, {"state": "the surface after the step", "is": "a minimum", "stiff_vibrations_per_cm": [1555], "bonded_neighbours_Å": {"Si11": "H161 1.72, Si27 2.36, Si23 2.36"}, "loewdin_charges_e": {"Si11": 0.03, "mean of all atoms": 0.04}, "gap_eV": {"r²SCAN+rVV10": 1.6, "HSE06-D3(BJ)": 2.12}, "band_edges_from_the_vacuum_eV": {"r²SCAN+rVV10": {"highest_filled": -5.15, "lowest_empty": -3.55}, "HSE06-D3(BJ)": {"highest_filled": -5.41, "lowest_empty": -3.29}}, "dipole_e_Å": 0.2, "other_bonds_since_the_reactants": "Si11–H161 formed"}, {"state": "the leaving gas", "is": "a molecule of HCl", "lengths_Å": {"H145–Cl162": 1.28}, "stiff_vibrations_per_cm": [2971], "bonded_neighbours_Å": {"H145": "Cl162 1.28", "Cl162": "H145 1.28"}, "loewdin_charges_e": {"H145": 0.28, "Cl162": -0.19, "mean of all atoms": 0.05}, "homo_lumo_gap_eV": {"r²SCAN+rVV10": 7.77, "HSE06-D3(BJ)": 8.29}}]}, "structures": {"about": "Positions in Å of the reacting groups and the atoms that hold them, with the vacuum along +z. The slab is periodic in its plane, so two bonded atoms may be printed a cell apart. The minima and saddles are r²SCAN+rVV10's.", "the path's start": "Si11 7.11 7.46 15.25; Si23 7.51 5.57 13.95; Si27 7.51 9.34 13.95; H145 5.64 7.46 15.47; H161 10.35 7.46 16.40; Cl162 7.85 7.46 17.19", "the saddle": "Si11 6.79 7.45 15.15; Si23 7.53 5.61 13.95; Si27 7.51 9.30 13.95; H145 6.65 7.50 16.86; H161 10.03 7.45 16.25; Cl162 7.81 7.58 17.81", "the path's end": "Si11 7.61 7.45 15.47; Si23 7.54 5.64 13.97; Si27 7.54 9.27 13.97; H145 8.13 8.26 17.54; H161 9.30 7.43 15.70; Cl162 8.83 8.94 18.44"}, "run_times": ["relaxations with the learned potential PET-MAD and D3(BJ) (162 atoms): 39 s on 8 vCPUs (Intel Xeon).", "search for the step's paths with the learned potential PET-MAD and D3(BJ) (162 atoms): 1,824 s on 16 vCPUs (Intel Xeon).", "r²SCAN+rVV10 relaxation in our DFT code, with the learned potential PET-MAD choosing the steps, 2 runs (160 to 162 atoms): 34 to 47 s each on 16 vCPUs (AMD EPYC).", "r²SCAN+rVV10 single point in our DFT code, with a search for lower electronic states, 6 runs (160 to 162 atoms): 100 to 269 s each on 16 vCPUs (AMD EPYC, Intel Xeon).", "r²SCAN+rVV10 search for saddles and their ends in our DFT code, with the learned potential PET-MAD choosing the steps (162 atoms): 396 s on 16 vCPUs (AMD EPYC).", "r²SCAN+rVV10 relaxation of a molecule in our DFT code, with the learned potential PET-MAD choosing the steps (2 atoms): 23 s on 8 vCPUs (Intel Xeon).", "r²SCAN+rVV10 single point of a molecule in our DFT code, with a search for lower electronic states (2 atoms): 24 s on 8 vCPUs (Intel Xeon).", "rev-vdW-DF2 single point of a molecule in our DFT code, with a search for lower electronic states (2 atoms): 17 s on 8 vCPUs (Intel Xeon).", "RPBE single point of a molecule in our DFT code, with a search for lower electronic states (2 atoms): 9 s on 8 vCPUs (AMD EPYC).", "HSE06-D3(BJ) single point of a molecule in our DFT code, with a search for lower electronic states (2 atoms): 17 s on 8 vCPUs (Intel Xeon).", "ωB97M-V single point of a molecule in our DFT code, with a search for lower electronic states (2 atoms): 43 s on 8 vCPUs (Intel Xeon).", "rev-vdW-DF2 single point in our DFT code, with a search for lower electronic states (162 atoms): 88 s on 16 vCPUs (Intel Xeon).", "RPBE single point in our DFT code, with a search for lower electronic states (162 atoms): 66 s on 16 vCPUs (Intel Xeon).", "HSE06-D3(BJ) single point in our DFT code, with a search for lower electronic states (162 atoms): 20 s on one H200.", "ωB97M-V single point in our DFT code, with a search for lower electronic states (162 atoms): 65 s on one H200.", "rev-vdW-DF2 single points on 3 structures in our DFT code, with a search for lower electronic states (162 atoms): 229 s on 16 vCPUs (AMD EPYC).", "RPBE single points on 3 structures in our DFT code, with a search for lower electronic states (162 atoms): 148 s on 16 vCPUs (AMD EPYC).", "HSE06-D3(BJ) single points on 3 structures in our DFT code, with a search for lower electronic states (162 atoms): 61 s on one H200.", "ωB97M-V single points on 3 structures in our DFT code, with a search for lower electronic states (162 atoms): 189 s on one H200.", "r²SCAN+rVV10 force constants by finite differences in our DFT code, 4 runs (160 to 162 atoms): 353 to 1,195 s each on 16 vCPUs (AMD EPYC, Intel Xeon).", "r²SCAN+rVV10 force constants by finite differences in our DFT code (2 atoms): 31 s on 8 vCPUs (Intel Xeon).", "single points of a molecule or a capped cluster in HSE06-D3(BJ), ωB97M-V, r²SCAN+rVV10, in a triple-zeta basis, in our DFT code, 5 runs (2 to 16 atoms): 3 to 7 s each on 8 vCPUs (AMD EPYC).", "CCSD(T) of a molecule or a capped cluster in a triple-zeta basis, with MP2 in a quadruple-zeta one, in our DFT code, 5 runs (2 to 16 atoms): 3 to 72 s each on 8 vCPUs (AMD EPYC)."]}